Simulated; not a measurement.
{"formula": "BaPd(IO3)4", "space_group": "P1", "property": "an insulator's quasiparticle gap, as photoemission measures it", "method": {"name": "G₀W₀, starting from the crystal as relaxed in r²SCAN", "program": "dft", "settings": {"start": "PBE"}, "as_run": ["G₀W₀ from PBE, by the DFT code, on the structure that r²SCAN relaxed in the DFT code, with the screening's full dependence on frequency and without spin–orbit coupling or phonons."], "by_quantity": ["band gap, least direct gap: G₀W₀ from PBE"], "in_general": "One step of many-body perturbation theory corrects a starting functional's band edges for screened exchange and correlation. Excitons, phonons and spin–orbit coupling, which usually lower absorption edges, are left out. Started from r²SCAN it averaged 0.1 eV above 24 simple solids' measured gaps, and started from HSE06 0.3, scattering by 0.2. From r²SCAN, shallow filled d levels left gaps too narrow, by 1.4 eV in CuCl and 0.5 in ZnO, probably partly because our basis is incomplete. The DFT code calculates the quasiparticle levels. Our own scripts extrapolate them in plane waves and k-points, interpolate the corrections onto the crystal's denser bands, and for heavy atoms may estimate spin–orbit coupling from its effect in r²SCAN.", "caveats": ["One step of GW depends on its start. From PBE it usually leaves gaps too narrow, most with shallow filled d levels, or where it more than doubles PBE's gap."]}, "notes": ["G₀W₀ from PBE, by the DFT code, on the structure that r²SCAN relaxed in the DFT code, with the screening's full dependence on frequency and without spin–orbit coupling or phonons."], "caution": "Some of these results are doubtful; see the notes after them.", "structure": {"cell": {"a": 5.835, "b": 7.374, "c": 8.109, "alpha": 105.35, "beta": 94.36, "gamma": 112.66}, "sites": [["Ba", "1a", 0.0008, 0.0003, 0.0003], ["Pd", "1a", 0.2191, 0.9977, 0.4747], ["I", "1a", 0.3011, 0.6928, 0.6898], ["I", "1a", 0.3075, 0.6432, 0.1739], ["I", "1a", 0.6111, 0.3441, 0.848], ["I", "1a", 0.6823, 0.308, 0.3425], ["O", "1a", 0.0326, 0.3955, 0.0943], ["O", "1a", 0.0801, 0.7809, 0.5928], ["O", "1a", 0.111, 0.7894, 0.2356], ["O", "1a", 0.1692, 0.697, 0.8862], ["O", "1a", 0.2919, 0.2109, 0.7066], ["O", "1a", 0.3401, 0.2131, 0.3528], ["O", "1a", 0.424, 0.6436, 0.3865], ["O", "1a", 0.483, 0.3109, 0.0417], ["O", "1a", 0.5765, 0.9396, 0.774], ["O", "1a", 0.6306, 0.6018, 0.8781], ["O", "1a", 0.688, 0.0639, 0.2283], ["O", "1a", 0.8121, 0.3393, 0.5637]], "relaxed_in": "r²SCAN", "starting_structure": "a measured one from the Crystallography Open Database"}, "values": {"band_gap_by_G₀W₀_from_PBE_in_eV": 3.76, "least_direct_gap_by_G₀W₀_from_PBE_in_eV": 3.81, "excess_of_the_least_direct_gap_over_the_band_gap_by_G₀W₀_from_PBE_in_eV": 0.05}, "notes_on_the_results": {"notes": ["Band gap by G₀W₀: 3.76 eV, indirect, from the zone-boundary point k = (0, 0, 0.5) to the zone-boundary point k = (0.5, 0, −0.5). The least direct gap is 3.81 eV, at the zone-boundary point k = (0, 0.5, −0.5). Other k-points, in another valley or along a flat band, lie so near an edge in energy that whether the gap is direct is too close to tell. Taken at face value, the valence band is 0.03 eV lower at the zone-boundary point k = (0, 0.5, −0.5) than at the zone-boundary point k = (0, 0, 0.5), and the conduction band is 0.01 eV higher at the zone-boundary point k = (0.5, −0.5, 0.5) than at the zone-boundary point k = (0.5, 0, −0.5). Here k is in the reciprocal axes of the conventional cell.", "In PBE, G₀W₀'s two edge states lie 1.97 eV apart. With bare exact exchange in place of PBE's exchange and correlation they would lie 12.5 eV apart, so screening takes back 8.7 eV. The quasiparticles' weights Z are 0.72 at the top and 0.75 at the bottom.", "Convergence: 18 k-points, with the screening and the empty bands cut off at 100 eV, give an unconverged 3.75 eV. Extrapolating the mesh, from 8 and 18 points, changes that by −0.01 eV. Extrapolating the basis, by runs with harder PAW files and cutoffs of up to 260 eV on a coarser mesh, and by a remainder that is fitted to higher cutoffs in small cells, changes it by +0.02 eV. An edge lies between the mesh's points, where the correction is interpolated. The numerical error is about ±0.07 eV, mostly from the basis.", "Spin–orbit coupling narrows r²SCAN's gap by 0.07 eV."], "on_the_method": {"caveats": ["An edge lies between the mesh's points, where the correction is interpolated. The numerical error is about ±0.07 eV, mostly from the basis."], "uncertainty_of_the_calculation": {"band gap": "0.07 eV"}}}, "run_times": {"this_calculation": ["G₀W₀@PBE quasiparticle energies with their ground state, 3 runs (18 atoms): from 3.1 min (4 k-points, 775 bands, 100 eV screening cutoff) to 8.2 min (8 k-points, 775 bands, 100 eV screening cutoff) on 4 vCPUs (Intel Xeon), summing to 19 min.", "G₀W₀@PBE quasiparticle energies with their ground state, 2 runs (18 atoms): 6.7 min (18 k-points, 775 bands, 100 eV screening cutoff) and 8.7 min (4 k-points, 1,548 bands, 165 eV screening cutoff) on 16 vCPUs.", "G₀W₀@PBE quasiparticle energies with their ground state (18 atoms, 4 k-points, 2,980 bands, 260 eV screening cutoff): 21 min on 60 vCPUs (AMD EPYC).", "r²SCAN single point with band energies, 2 runs (18 atoms, 36 k-points): 27 s (bands at 11 k-points) and 28 s (bands at 3 k-points) on 4 vCPUs (Intel Xeon).", "r²SCAN+SOC single point with band energies (18 atoms, 36 k-points, with a search for the band edges over many further k-points): 29 s on 16 vCPUs (AMD EPYC).", "Together these used 27 vCPU-hours."]}}